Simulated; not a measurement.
{"formula": "Hf4Fe2Sn5", "space_group": "P2/m", "property": "electric field gradients and quadrupole couplings", "method": {"name": "r²SCAN", "program": "dft", "known_error": "In our tests on 74 crystals, none a known magnet or with a U, 83 quadrupole couplings lay typically 10% from the measured ones, but small ones can be far off, and in four salts with nearly degenerate d orbitals Fe's Mössbauer splittings were mostly 1.6 to 3 times too large."}, "notes": ["The gradients are for atoms at rest. Vzz is the tensor's principal value of largest size. A coupling is the size of eQVzz/h, for the isotope's tabulated quadrupole moment Q (Stone, IAEA, INDC(NDS)-0833, 2021). A site's number counts its element's sites in the structure's order.", "Spin–orbit coupling is left out, which can move the gradients at and beside Hf and Sn. In our tests it moved some heavy elements' by next to nothing, and Bi's in Bi₂Se₃ by over half.", "The gradients are those of the magnetic state, whose order, uneven filling of the orbitals or slight distortion can give a site a gradient or an asymmetry that the structure's symmetry forbids. Where it makes a site's atoms differ, the largest is given. An NQR line leaves out the hyperfine field of that order, which would split it.", "The remaining notes are on the crystal's structure and ground state.", "r²SCAN puts the magnetic metals Cr, Fe and Co too low in energy beside many of their compounds, so one that has been made can seem unstable, most of all where that element is among its competing phases.", "r²SCAN can give a metal moments that are too large, or that the real one lacks, and can choose the wrong order."], "caution": "Some of these results are doubtful; see the notes after them.", "values": {"sites": {"Hf1": {"Vzz_1e21_V_per_m2": 17.1, "asymmetry": 0.96, "Vzz_axis": "at 82° to its shortest bond (to Fe)", "isotope": "177Hf", "quadrupole_coupling_size_MHz": 1393, "highest_NQR_line_MHz": 269}, "Hf2": {"Vzz_1e21_V_per_m2": -17.6, "asymmetry": 0.63, "Vzz_axis": "along b", "isotope": "177Hf", "quadrupole_coupling_size_MHz": 1436, "highest_NQR_line_MHz": 295}, "Fe": {"Vzz_1e21_V_per_m2": -4.08, "asymmetry": 0.11}, "Sn1": {"Vzz_1e21_V_per_m2": 17.9, "asymmetry": 0.74}, "Sn2": {"Vzz_1e21_V_per_m2": -15.0, "asymmetry": 0.43}, "Sn3": {"Vzz_1e21_V_per_m2": -11.5, "asymmetry": 0.17}}}, "structure": {"cell": {"a": 7.421, "b": 3.284, "c": 9.171, "beta": 92.77}, "sites": [["Hf", "2m", 0.3028, 0, 0.1504], ["Hf", "2m", 0.2983, 0, 0.5641], ["Fe", "2n", 0.4187, 0.5, 0.3617], ["Sn", "1b", 0, 0.5, 0], ["Sn", "2n", 0.0465, 0.5, 0.3368], ["Sn", "2n", 0.3569, 0.5, 0.8563]], "relaxed_in": "r²SCAN", "starting_structure": "a calculated one from the Alexandria database"}, "ground_state": {"method": "r²SCAN", "program": "dft", "energy_above_hull_meV_per_atom": 103, "magnetic_order": "antiferromagnetic"}, "notes_on_the_results": {"notes": ["At Fe, Sn1, Sn2 and Sn3, a coarser mesh of k-points may change the gradient by up to a quarter, or by 0.04 × 10²¹ V/m² where it is small.", "Where the asymmetry is near 1, Vzz's sign and axis say little.", "The remaining notes are on the crystal's structure and ground state.", "Against the structure on which the magnetic orders were first compared, the lowest one's relaxation strains the crystal by up to 1.0% and shifts atoms by up to 0.05 Å."]}, "run_times": {"this_property": ["r²SCAN single point with electric field gradients, 2 runs (11 atoms, spin-polarised): 1.9 min (400 k-points) and 7.3 min (840 k-points) on 16 vCPUs."]}}